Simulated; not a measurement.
{"formula": "Ni3Se4", "space_group": "C2/m", "property": "magnetic ground state among collinear orders", "method": {"name": "r²SCAN", "program": "dft", "known_error": "On metals of V to Ni other than oxides and halides in our tests, it told rightly whether a magnet has a net moment or is an antiferromagnet in 82 of 96, made strong magnets' net moments 14% too large on average, and gave moments to 13 of 22 that have no magnetic order."}, "notes": ["The moments are spins alone, and a site's is that within a sphere whose radius is about 0.4 of its atom's shortest bond.", "A label such as Ni1 counts that element's sites, in the structure's order.", "The polarisation is averaged over about 0.1 eV.", "Moments that are too large can reverse the polarisation's sign, as they do in iron.", "A real form can lie above another if it is made at high pressure or temperature. DFT can also misrank two forms, as r²SCAN puts rutile above anatase, and hcp Co above bcc.", "In our tests r²SCAN made most magnetic metals' net moments too large, a few by over half. A weak moment can be several times too large, and even a large one may not be real.", "Without a U, r²SCAN can turn an insulating sulfide or selenide with moments into a metal, as r²SCAN did GaV₄S₈ in our tests, though most such metals had no gap in HSE06 either."], "caution": "Some of these results are doubtful; see the notes after them.", "values": {"magnetic_order": "ferrimagnetic", "kind_of_order_is_decided_in_this_method": true, "net_moment_μB_per_formula_unit": 0.39, "magnetisation_T": 0.038, "site_moments_μB": {"Ni1": -0.88, "Ni2": 0.7, "Se1": -0.04}, "spin_polarisation_at_fermi_level_percent": 41, "list_of_orders": [{"order": "the ground state's order (spins opposed in all of the Ni1–Ni2 pairs at 2.73 Å, none of the Ni2–Ni2 pairs at 3.46 Å, none at 3.76 Å, all of the Ni1–Ni2 pairs at 4.55 Å, none of the Ni2–Ni2 pairs at 5.05 Å and none of the Ni1–Ni1 pairs at 6.31 Å)", "energy_meV_per_magnetic_atom": 0}, {"order": "spins opposed in all of the Ni1–Ni2 pairs at 2.73 Å, none of the Ni2–Ni2 pairs at 3.46 Å, all at 3.76 Å, all of the Ni1–Ni2 pairs at 4.55 Å, all of the Ni2–Ni2 pairs at 5.05 Å and all of the Ni1–Ni1 pairs at 6.31 Å", "energy_meV_per_magnetic_atom": 19.5}, {"order": "spins opposed in none of the Ni1–Ni2 pairs at 2.73 Å, half of the Ni2–Ni2 pairs at 3.46 Å, half at 3.76 Å, all of the Ni1–Ni2 pairs at 4.55 Å, all of the Ni2–Ni2 pairs at 5.05 Å and half of the Ni1–Ni1 pairs at 6.31 Å (0.5 μB on Ni)", "energy_meV_per_magnetic_atom": 28}]}, "structure": {"cell": {"a": 12.333, "b": 3.637, "c": 6.22, "beta": 121.59}, "sites": [["Ni", "2a", 0, 0, 0], ["Ni", "4i", 0.2598, 0, 0.2463], ["Se", "4i", 0.1217, 0, 0.785], ["Se", "4i", 0.3663, 0, 0.7075]], "relaxed_in": "r²SCAN", "starting_structure": "a measured one from the Crystallography Open Database"}, "ground_state": {"method": "r²SCAN", "program": "dft", "energy_above_hull_meV_per_atom": 40}, "notes_on_the_results": {"notes": ["By their coarse meshes of k-points, the list's energies can be several meV off.", "The crystal lies 40 meV per atom above another structure of this formula, one from the Materials Project in space group Fd-3m.", "Spins are opposed in all of the Ni1–Ni2 pairs at 2.73 Å and in none of the Ni2–Ni2 pairs at 3.46 Å.", "This is the lowest state found from 14 collinear starts. The list's distances and energies, per Ni, are from rougher runs with fewer k-points, on the structure relaxed from parallel spins. Some spins of a parallel start turned over by themselves, so there is no relaxed parallel state to compare with. The list leaves out further states, from +28 up."]}}